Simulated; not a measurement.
{"formula": "WOF4", "space_group": "P-1", "property": "relaxed structure and ground state", "method": {"name": "PBEsol", "program": "dft", "in_general": "The crystal is relaxed with density functional theory in a plane-wave PAW code, using PBEsol, a GGA functional, with spin. DFT starts from a learned potential's guess (PET-MAD or PET-OMat) where that lies near the starting structure, and from the starting structure too where the guess goes far. A few collinear magnetic orders are tried wherever a moment survives, and the relaxation keeps the starting symmetry unless such an order lowers it. All this is at 0 K, for perfectly ordered crystals, without zero-point energy, spin–orbit coupling, a Hubbard U or long-range dispersion forces.", "caveats": ["The real crystal has rings of four W joined through F, with O and F mixed on outer sites. This is an ordered model of it, in P-1."]}, "caution": "Some of these results are doubtful; see the notes after them.", "values": {"volume_Å3_per_atom": 18.84, "density_g_per_cm3": 4.05, "formation_energy_eV_per_atom": -2.592, "band_gap_eV": 4.62, "least_direct_gap_eV": 4.63, "magnetic_order": "none"}, "structure": {"cell": {"a": 5.823, "b": 9.054, "c": 9.155, "alpha": 110.41, "beta": 91.46, "gamma": 90.55}, "sites": [["W", "2i", 0.0145, 0.1811, 0.2809], ["W", "2i", 0.2337, 0.7292, 0.2644], ["O", "2i", 0.1199, 0.1607, 0.1058], ["O", "2i", 0.3365, 0.5527, 0.2528], ["F", "2i", 0.072, 0.3199, 0.7929], ["F", "2i", 0.0939, 0.6173, 0.6597], ["F", "2i", 0.1276, 0.7978, 0.4759], ["F", "2i", 0.0865, 0.9756, 0.2883], ["F", "2i", 0.2706, 0.2504, 0.4111], ["F", "2i", 0.2797, 0.9006, 0.7719], ["F", "2i", 0.2933, 0.7301, 0.0687], ["F", "2i", 0.5176, 0.1382, 0.6518]], "relaxed_in": "PBEsol", "starting_structure": "a guess, made by exchanging O and F in an entry of the Crystallography Open Database", "before_relaxation": {"space_group": "P-1", "cell": {"a": 5.15, "b": 8.676, "c": 8.676, "alpha": 112.42, "beta": 93, "gamma": 93}, "sites": [["W", "2i", 0, 0.2059, 0.2941], ["W", "2i", 0.2649, 0.7368, 0.2368], ["O", "2i", 0.1081, 0.1684, 0.1078], ["O", "2i", 0.3448, 0.5554, 0.228], ["F", "2i", 0.0782, 0.3331, 0.8331], ["F", "2i", 0.1081, 0.6078, 0.6684], ["F", "2i", 0.1285, 0.7816, 0.4734], ["F", "2i", 0.1285, 0.9734, 0.2816], ["F", "2i", 0.3103, 0.2844, 0.4224], ["F", "2i", 0.3103, 0.9224, 0.7844], ["F", "2i", 0.3448, 0.728, 0.0554], ["F", "2i", 0.4419, 0.1355, 0.6355]]}}, "notes_on_the_results": {"notes": ["Relaxed WOF₄: space group P-1, 24 atoms in the primitive cell, 18.84 Å³ per atom, 4.05 g/cm³", "Neighbours: W1 and W2 have 1 O at 1.68 Å and 5 F (4 at 1.84 to 1.94 and 1 at 2.34 Å) [WOF₅ octahedron, uneven bonds, angles 78 to 102°]. O1 and O2 have 1 W at 1.68 Å. F1, F2, F5, F6, F7 and F8 have 1 W at 1.84 to 1.85 Å. F3 and F4 have 2 W (1 at 1.94 and 1 at 2.34 Å) (167 to 168° apart).", "The strongest bonds, judged by their lengths, form separate W₄O₄F₁₆ groups, and the shortest contact between those is F–F at 3.02 Å.", "DFT ends in this structure both from the starting structure and from a learned potential's guess.", "Formation energy: −2.592 eV per atom, from bcc W (space group Im-3m), O₂ molecules and F₂ molecules.", "Magnetism: no moments survive from a start with parallel spins.", "Band gap (PBEsol): 4.62 eV, indirect, from the zone-boundary point k = (0.5, 0, 0) to a point near k = (0.24, 0.22, 0.17). The least direct gap is 4.63 eV, at the zone-boundary point k = (0.5, 0, 0). Here k is in the reciprocal axes of the conventional cell."], "on_the_method": {"caveats": ["Its layers, chains or molecules are all but unbound in this functional, so its volume probably depends on where the relaxation stopped."]}}, "run_times": {"this_calculation": ["The learned potential PET-MAD, first guess at the structure, which DFT may not use (24 atoms): 15 s on 4 vCPUs (AMD EPYC).", "PBEsol single point, 2 runs (24 atoms, 36 k-points, spin-polarised): 5 to 11 s each on 16 vCPUs (AMD EPYC).", "PBEsol relaxation, 6 runs (24 atoms): from 4 s (18 k-points, 2 steps) to 31 s (36 k-points, 17 steps) on 16 vCPUs (AMD EPYC), summing to 94 s.", "PBEsol single point with band energies, 2 runs (24 atoms, 24 k-points): 8 s (bands at 22 k-points) and 10 s (bands at 91 k-points) on 16 vCPUs (AMD EPYC).", "Together these used 35 vCPU-minutes."]}}